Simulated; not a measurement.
{"formula": "CaNi4Ga2", "space_group": "P4_2/mnm", "property": "plasma frequency and Fermi velocity", "method": {"name": "r²SCAN", "program": "The DFT code and BoltzTraP2 26.3.1", "known_error": "In our tests on 28 metals, its plasma frequencies missed the measured ones by 13% in the median and were mostly too high, most of all in the magnets Fe and FeSn, at 1.7 and 2.6 times the measured."}, "notes": ["BoltzTraP2 interpolated the bands from 270 irreducible k-points. The sums over the Fermi surface are at 300 K, without spin–orbit coupling. The plasma frequency is Drude's, unscreened. All electrons are taken to have one mean free path λ, which isn't calculated. Correlations that make electrons heavier are left out."], "values": {"plasma_frequency_eV": 4.19, "rms_fermi_velocity_1e5_m_per_s": 4.1, "resistivity_times_mean_free_path_1e-16_ohm_m2": 12.0, "lowest_plasma_frequency_eV": 3.19, "highest_plasma_frequency_eV": 5.69, "resistivity_times_mean_free_path_along_best_axis_1e-16_ohm_m2": 6.64, "resistivity_times_mean_free_path_along_worst_axis_1e-16_ohm_m2": 20.2}, "structure": {"cell": {"a": 7.215, "c": 3.772}, "sites": [["Ca", "2a", 0, 0, 0], ["Ni", "8i", 0.1441, 0.5884, 0], ["Ga", "4f", 0.2766, 0.2766, 0]], "relaxed_in": "r²SCAN", "starting_structure": "a calculated one from the Alexandria database"}, "ground_state": {"method": "r²SCAN", "program": "dft", "energy_above_hull_meV_per_atom": 54, "magnetic_order": "none"}, "notes_on_the_results": {"notes": ["The plasma frequency is 3.19 eV in the ab plane and 5.69 along c, with a root mean square of 4.19. On their own k-mesh, these sums have 0.56 states per eV and atom at the Fermi level.", "The resistivity times λ is 20.2 × 10⁻¹⁶ Ω m² in the ab plane and 6.64 along c, with a harmonic mean of 12.0."]}, "run_times": {"this_property": ["r²SCAN single point with band energies (14 atoms, 216 k-points, bands at 54 k-points): 55 s on 4 vCPUs (Intel Xeon).", "r²SCAN single point with band energies, 4 runs (14 atoms, 216 k-points): from 20 s (bands at 120 k-points) to 2.0 min (bands at 320 k-points) on 16 vCPUs (Intel Xeon), summing to 3.8 min.", "BoltzTraP2, band interpolation and Boltzmann transport, 3 runs (14 atoms, 11 bands): from 4 s (54 irreducible k-points) to 5 s (120 irreducible k-points) on 4 vCPUs (AMD EPYC), summing to 13 s.", "Together these used 65 vCPU-minutes."]}}